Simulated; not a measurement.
{"formula": "Nb3Mn2Ga3", "space_group": "Immm", "property": "orbital make-up of the electronic states", "method": {"name": "r²SCAN, with Löwdin's projections of the states", "program": "our DFT code", "known_error": "In our tests on 61 crystals, our DFT code and VASP agreed within 0.05 eV on a centre and 1 point on a share nine times in ten, but another choice of orbitals often changes a share by 10 to 60% of itself, and typically moves a centre by 0.1 eV, or by 0.3 for an early metal's d and 0.7 for a metal's p."}, "notes": ["Our DFT code projects the states on free atoms' orbitals, made orthogonal by Löwdin's method, and our own script averages over energy, so counts and shares are approximate.", "A shell's centre is the mean energy of the middle 80% of its filled states, over all its element's atoms, and its marks are the means around their 10% and 90% points. Its count includes its share of the bonds, so a formally empty shell has one too.", "Energies are from the Fermi level, and states are counted down to −12 eV, or −17 for Nb 4d, Ga 4s and Ga 4p. A shell may have gaps between its marks, so its centre is a mean and needn't be a level. Weight in a distant band can pull a mark far out, and the centre too.", "Densities of states are of both spins, and are converged to about 5%, except beside narrow peaks and in dips. Those at the Fermi level are averaged over about 0.1 eV, so beside a steep edge they take in its tail.", "The rest of the states lies in shells that aren't named, such as most elements' outer s, or in no orbital, as between the atoms. Most metals' empty p shells aren't projected on, so their neighbours' counts and shares take in part of that weight.", "The remaining notes are on the crystal's structure and ground state.", "r²SCAN can give a metal moments that are too large, or that the real one lacks, and can choose the wrong order."], "structure": {"cell": {"a": 3.998, "b": 3.871, "c": 16.321}, "sites": [["Nb", "2a", 0, 0, 0], ["Nb", "4j", 0.5, 0, 0.3715], ["Mn", "4i", 0, 0, 0.2506], ["Ga", "2c", 0.5, 0.5, 0], ["Ga", "4j", 0.5, 0, 0.1341]], "relaxed_in": "r²SCAN", "starting_structure": "a calculated one from the Alexandria database"}, "values": {"filled_shells": {"Nb 4d": {"electrons_per_atom": 4.4, "centre_eV": -2.37, "lower_mark_eV": -5.5, "upper_mark_eV": -0.6}, "Mn 3d": {"electrons_per_atom": 5.6, "centre_eV": -2.66, "lower_mark_eV": -4.1, "upper_mark_eV": -0.9}, "Ga 4s": {"electrons_per_atom": 1.1, "centre_eV": -7.33, "lower_mark_eV": -9.2, "upper_mark_eV": -3.4}, "Ga 4p": {"electrons_per_atom": 2.3, "centre_eV": -3.39, "lower_mark_eV": -6.9, "upper_mark_eV": -1.1}}, "states_at_the_fermi_level_per_eV_per_atom": 0.51, "mean_states_per_eV_per_atom_in_ranges_from_the_fermi_level": {"−1.5 to 0 eV": 0.61, "−0.3 to 0 eV": 0.4, "0 to 0.3 eV": 0.58, "0 to 1.5 eV": 0.68}, "shares_at_the_fermi_level_percent": {"Nb 4d": 50, "Mn 3d": 30, "Ga 4p": 12, "Ga 4s": 2, "the rest": 6}, "states_at_the_fermi_level_per_eV_per_atom_of_its_element": {"Nb 4d": 0.68, "Mn 3d": 0.61, "Ga 4s": 0.024, "Ga 4p": 0.17}}, "ground_state": {"method": "r²SCAN", "program": "our DFT code", "energy_above_hull_meV_per_atom": 120, "magnetic_order": "antiferromagnetic"}, "notes_on_the_results": {"notes": ["Within 1.5 eV of the Fermi level the density of states, per eV and atom and averaged over about 0.1 eV, is highest (0.89) at −1.45 eV. Within 1.5 eV of the Fermi level it is lowest (0.37) at −0.20 eV."]}, "run_times": {"this_property": ["Our DFT code, r²SCAN single point with density of states (16 atoms, 243 k-points, 1,156-point k-mesh for the density of states, spin-polarised): 1.7 min on 16 vCPUs (Intel Xeon)."]}}